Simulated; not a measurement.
{"formula": "NaI", "space_group": "Fm-3m", "property": "the optical frequencies, with the atoms that move in each", "method": {"name": "lattice dynamics at Γ, starting from the crystal as relaxed in PBEsol", "program": "our DFT code", "run_in": "PBEsol", "as_run": ["Our DFT code calculated the vibrations at Γ by perturbation theory in PBEsol, for the relaxed crystal."], "in_general": "The harmonic frequencies at the zone centre of the primitive cell are calculated in the ground state's own method and magnetic order, for a metal or an insulator. They leave out the longitudinal shift, anharmonicity and the rest of the zone, so they can't show that a crystal is stable. Against 15 or more crystals' measurements, r²SCAN's and HSE06's highest frequency was typically 2 or 3% off, more if soft. Our DFT code gives the force constants, or VASP the forces on displaced atoms, from which our own scripts take them. The scripts impose the crystal's symmetry and the acoustic sum rule, and find the modes."}, "notes": ["Our DFT code calculated the vibrations at Γ by perturbation theory in PBEsol, for the relaxed crystal."], "values": {"lowest_optical_vibration_at_Γ_in_cm⁻¹": 118, "highest_vibration_at_Γ_without_the_longitudinal_shift_in_cm⁻¹": 118}, "structure": {"cell": {"a": 6.405}, "sites": [["Na", "4a", 0, 0, 0], ["I", "4b", 0.5, 0.5, 0.5]], "relaxed_in": "PBEsol", "starting_structure": "a measured one from the Crystallography Open Database"}, "notes_on_the_results": {"notes": ["Optical vibrations at Γ in cm⁻¹: 118 (×3). Its kinetic energy is 85% Na and 15% I. In a polar crystal these are the transverse frequencies.", "Each element's frequency in cm⁻¹, if one of its atoms moved in every primitive cell, all in step, with the other atoms held, as a root mean square over sites and directions: Na 108 and I 46. The root mean square of all the frequencies at Γ, with the three acoustic ones as zero, is 83 cm⁻¹."]}, "run_times": {"this_calculation": ["Our DFT code, PBEsol DFPT Γ-point phonons with their ground state (2 atoms, 5×5×5 k-mesh): 3 s on 4 vCPUs (Intel Xeon)."]}}